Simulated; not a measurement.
{"formula": "LiYCl4", "space_group": "I4_1/a", "property": "Bader charges", "method": {"name": "r²SCAN, with Bader's analysis of the density", "program": "our DFT code", "known_error": "In our tests on over 100 crystals, our DFT code's and VASP's mean charges of an element differed by 0.01 e in the median, and by about 0.3 e at most, in perchlorates, where our DFT code's match a calculation with all the electrons."}, "notes": ["A Bader charge is not an oxidation state: in a salt it's usually smaller, and in an alloy it also counts how the atoms share the space.", "Our own script averages the atoms' charges, and gives any maximum of the density on a bond between two like atoms of a non-metal or metalloid to those atoms.", "The remaining notes are on the crystal's structure and ground state.", "The gap of a halide in r²SCAN is typically 25 to 35% too narrow, by our tests."], "values": {"mean_charges_e": {"Li": 0.91, "Y": 2.22, "Cl": -0.78}, "mean_basin_volumes_Å3": {"Li": 3.7, "Y": 14.0, "Cl": 29.4}}, "structure": {"origin_choice": 2, "cell": {"a": 6.427, "c": 13.097}, "sites": [["Li", "4a", 0, 0.25, 0.125], ["Y", "4b", 0, 0.25, 0.625], ["Cl", "16f", 0.1717, 0.034, 0.7958]], "relaxed_in": "r²SCAN", "starting_structure": "a calculated one from the Open Quantum Materials Database"}, "ground_state": {"method": "r²SCAN", "program": "our DFT code", "energy_above_hull_meV_per_atom": 10, "magnetic_order": "none"}, "notes_on_the_results": {"notes": ["The remaining notes are on the crystal's structure and ground state.", "An estimate puts this formula's other structure higher. It rests on a stored DFT result in our DFT code's r²SCAN+rVV10, shifted by a fit to the scale of our DFT code's r²SCAN. Only the shift depends on a structure that a learned potential relaxed."]}, "run_times": {"this_property": ["Our DFT code, r²SCAN single point with Bader charges (12 atoms, 128 k-points): 15 s on 4 vCPUs (Intel Xeon)."]}}